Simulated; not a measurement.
{"formula": "CdSeO3", "space_group": "Pnma", "property": "lattice thermal conductivity", "of": {"temperature_K": 600}, "method": {"name": "the phonons' Boltzmann equation with three-phonon, four-phonon and isotope scattering, and wave-like tunnelling between branches, on forces from r²SCAN", "program": "The DFT code, phono3py 4.13 and FourPhonon 1.3, with our own scripts for the force constants", "known_error": "In our test of r²SCAN near 300 K on 7 crystals with such strongly damped phonons, it was typically a factor of 1.4 from the measured value, and mostly too low."}, "notes": ["The conductivity is a mean over directions, for the perfect lattice as it is at 0 K, whether or not that survives to this temperature.", "The force constants were fitted to the forces in 70 randomly displaced supercells, with Born charges found by perturbation theory with r²SCAN.", "The strongest bonds set the cubic forces' share, which says little of a loosely held atom.", "The carriers' medians are weighted by the heat that each mode carries, and that of the free path needn't be the product of the other two. These medians follow whichever modes still carry the heat, so more scattering can raise them.", "Branches are counted from the lowest at each wavevector.", "The phonons' mesh has 315 wavevectors, and a listed mode's share of the heat is that of all its equivalent wavevectors together. The modes nearest Γ also stand for the longer waves that the mesh misses, so their shares, and those of the lowest frequencies, depend on the mesh.", "Tunnelling between branches is in the conductivity, and is left out of the shares of the heat and of the medians.", "An element's sites are numbered in the order in which the structure lists them.", "Wavevectors q are in the reciprocal axes of the conventional cell.", "The remaining notes are on the crystal's structure and ground state.", "The gap in r²SCAN is typically 20 to 30% too narrow, by our tests."], "caution": "Some of these results are doubtful; see the notes after them.", "structure": {"cell": {"a": 6.325, "b": 8.119, "c": 5.306}, "sites": [["Cd", "4a", 0, 0, 0], ["Se", "4c", 0.0293, 0.25, 0.4831], ["O", "4c", 0.0893, 0.25, 0.7971], ["O", "8d", 0.175, 0.0872, 0.3693]], "relaxed_in": "r²SCAN", "starting_structure": "a measured one from the Crystallography Open Database"}, "values": {"conductivity_W_per_m_K": 2.0, "conductivity_by_axis_W_per_m_K": {"a": 1.7, "b": 2.1, "c": 2.3}, "isotopically_pure_conductivity_W_per_m_K": 2.1, "conductivity_in_100_nm_grains_W_per_m_K": 1.8, "conductivity_by_axis_within_one_100_nm_grain_W_per_m_K": {"a": 1.4, "b": 1.9, "c": 2.0}, "frequency_below_which_heat_is_carried_in_100_nm_grains_cm-1": {"50%": 64, "90%": 186}, "percent_of_heat_by_the_lowest_three_branches_in_100_nm_grains": 54, "lattice_thermal_diffusivity_mm2_per_s": 0.72, "isochoric_heat_capacity_MJ_per_m3_K": 2.83, "heat_carriers": {"median_free_path_nm": 7.2, "median_speed_km_per_s": 2.1, "median_lifetime_ps": 3.3, "percent_of_heat_capacity_that_carries_half_the_heat": 1.5}, "frequency_below_which_heat_is_carried_cm-1": {"50%": 55, "90%": 158}, "percent_of_heat_by_frequency_cm-1": {"0 to 50": 46, "50 to 100": 31, "100 to 150": 12, "150 to 200": 3, "200 to 250": 2, "250 to 300": 1, "300 to 350": 1, "over 350": 4}, "percent_of_heat_by_branch": {"1": 24, "2": 16, "3": 19, "4": 5, "5": 3, "6": 3, "7 to 60": 28}, "modes_that_carry_the_most_heat": [{"branch": 3, "at": "q = (1/7, 0, 0)", "equivalent_wavevectors": 2, "frequency_cm-1": 34, "speed_km_per_s": 4.4, "lifetime_ps": 18, "percent_of_heat": 3.6}, {"branch": 3, "at": "q = (0, 0, 1/9)", "equivalent_wavevectors": 2, "frequency_cm-1": 35, "speed_km_per_s": 4.9, "lifetime_ps": 12, "percent_of_heat": 2.8}, {"branch": 3, "at": "q = (1/7, 0, 1/9)", "equivalent_wavevectors": 4, "frequency_cm-1": 48, "speed_km_per_s": 4.5, "lifetime_ps": 6.8, "percent_of_heat": 2.5}, {"branch": 3, "at": "q = (0, 1/5, 0)", "equivalent_wavevectors": 2, "frequency_cm-1": 35, "speed_km_per_s": 4.0, "lifetime_ps": 12, "percent_of_heat": 2.4}, {"branch": 1, "at": "q = (1/7, 1/5, 1/9)", "equivalent_wavevectors": 8, "frequency_cm-1": 26, "speed_km_per_s": 2.0, "lifetime_ps": 15, "percent_of_heat": 2.0}, {"branch": 3, "at": "q = (1/7, 1/5, 0)", "equivalent_wavevectors": 4, "frequency_cm-1": 46, "speed_km_per_s": 3.6, "lifetime_ps": 7.9, "percent_of_heat": 1.9}, {"branch": 1, "at": "q = (0, 1/5, 0)", "equivalent_wavevectors": 2, "frequency_cm-1": 17, "speed_km_per_s": 2.0, "lifetime_ps": 38, "percent_of_heat": 1.9}, {"branch": 1, "at": "q = (1/7, 0, 0)", "equivalent_wavevectors": 2, "frequency_cm-1": 15, "speed_km_per_s": 1.9, "lifetime_ps": 44, "percent_of_heat": 1.8}], "heat_capacity_weighted_anharmonic_linewidth_percent_of_frequency": 7.3, "cubic_forces_at_classical_thermal_displacements_percent_of_harmonic": 22, "four_phonon_percent_of_heat_carrying_phonons_scattering": 13, "tunnelling_percent_of_conductivity": 21}, "ground_state": {"method": "r²SCAN", "program": "dft", "energy_above_hull_meV_per_atom": 0, "magnetic_order": "none"}, "notes_on_the_results": {"notes": ["The conductivity would be 12% higher without four-phonon scattering, and 1% higher in the relaxation-time approximation.", "Our own correction for the longest sound waves, which phono3py's mesh samples poorly, gives 10% of the conductivity.", "The grains' walls are taken to scatter every phonon. The conductivity in grains includes 0.42 W/(m K) of tunnelling, which was calculated again with the walls' scattering added to the modes' widths. The values by axis within one grain include tunnelling.", "Tunnelling isn't calculated again for the mean values without four-phonon scattering and with one isotope of each element, but is held at 0.42 W/(m K).", "By the fitted force constants, the lowest optical mode at Γ is 61 cm⁻¹, moving the atoms mostly along a, with 84% of its kinetic energy on Cd and 13% on O (12% on O2); and the lowest mode of the waves that double the cell, at q = (0, 1/2, 0), is 39 cm⁻¹, moving the atoms mostly along a, with 56% of its kinetic energy on Cd, 27% on Se and 17% on O (12% on O2). Under 40 cm⁻¹ the fit can be off by tens of cm⁻¹, and can hide a weak instability. A mode can be low because its atoms are heavy, so these shares needn't show which atom is held most loosely.", "At 600 K its phonons are strongly damped. Heat then also shifts their frequencies, which is left out, and can change the value by a third or more.", "A separate calculation of its harmonic spectrum, by frozen waves, found no imaginary mode at its own wavevectors."]}, "run_times": {"this_property": ["Drawing of randomly displaced supercells: 2 s on 4 vCPUs (AMD EPYC).", "r²SCAN single point, 72 runs: from 7 s to 29 s (both of those: 80 atoms, 4 k-points) on 16 vCPUs, summing to 18 min.", "r²SCAN single point, 2 runs (60 atoms, 4 k-points): 22 to 23 s each on 4 vCPUs (AMD EPYC).", "r²SCAN DFPT permittivity and Born charges with their ground state (20 atoms, 36 k-points, further k-points of its own for the field's response): 12 s on 16 vCPUs (AMD EPYC).", "phono3py and FourPhonon, phonon Boltzmann transport with three-phonon scattering and randomly sampled four-phonon processes, after a fit of force constants to given forces (20 atoms, 315 three-phonon q-points): 4.3 min on 16 vCPUs (Intel Xeon).", "Together these used 6.1 vCPU-hours."]}}